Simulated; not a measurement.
{"defect": "a vacancy of Al", "place": "6.1 Å into the Al₀.₂₅Ga₀.₇₅N from interface 2, the N face, (000-1), of GaN against Al₀.₂₅Ga₀.₇₅N", "stack": "Al₀.₂₅Ga₀.₇₅N on GaN(0001)", "series": ["the Al vacancy in a stack of Al₀.₂₅Ga₀.₇₅N on GaN(0001), by its depth at interface 2, the N face, (000-1), of GaN against Al₀.₂₅Ga₀.₇₅N"], "model": "The clean cell has 320 atoms and is 12.7 × 11.0 Å in the plane. It repeats 13 Å of GaN and 13 Å of Al₀.₂₅Ga₀.₇₅N, with no vacuum. The cell is a coherent (0001) superlattice of 13 Å of GaN and 13 Å of Al₀.₂₅Ga₀.₇₅N, with GaN's r²SCAN lattice constant in the plane (a = 3.184 Å). The Al₀.₂₅Ga₀.₇₅N is stretched by 0.7%. An alloy is ordered, so that each site's four neighbours have their sublattice's mean composition, and its band edges differ somewhat from a random one's. The stack has no carriers to screen its interfaces' polarisation charges, so each layer has a field, and there is no electron gas. It was built from the ideal lattices, and r²SCAN relaxed its atoms and its period.", "method": "Plane-wave PAW DFT in our DFT code, with waves that fade out about a cutoff of 510 eV and end at 561, the one k-point (¼, ¼, ¼) and 0.01 eV of Gaussian smearing. The meta-GGA r²SCAN and the screened hybrid HSE06 each relaxed all the atoms, at a fixed lattice. The learned potential PET-MAD, which knows no charge, relaxed 78 starts near this site and proposed 32 forms. Rough neutral single points, and then the relaxed states' orbitals, suggested which charges could be stable with the Fermi level between about -0.3 and 3.5 eV on HSE06's scale below. No charge past ±4 was tried, nor past ±2 in a cell that differs from the clean one only by an O atom or an added H. r²SCAN relaxed the likeliest forms, and some that were built by rule, with the charge +4, +3, +2, +1, 0, −1, −2 or −3. In each charge that it held, it also relaxed any new form among the lowest two that another learned potential found from those forms and 32 or more distortions. That search had two rounds, whose starts and forms are counted together, repeats included. The second had more and other distortions, and handed up to twice as many forms to r²SCAN. HSE06 relaxed the lowest of them and further starts, with the charge +4, +3, +2, +1, 0, −1, −2 or −3. Each charge's lowest state was then solved again, in every functional, with a free spin and a search for lower electronic states. A charge counts only if it stays at the defect. Its periodic images are removed by this study's own solution of Komsa and Pasquarello's model, with a Gaussian charge and a fitted dipole between layers of calculated permittivity, lined up at the far atoms. As a check, HSE06 relaxed each state again in a cell of twice the area, without that search. A layer's band edges are calculated apart, in the same functional on a k-mesh, and lined up by the potential at its inner atoms. They are the bulk material's, and lack a thin layer's confinement, though a monolayer's are those of the lone sheet. A crystal's have r²SCAN's shift from spin–orbit coupling, which nothing else has, and a glass's lie in the tails of its bands. No energy has vibrations or temperature.", "known_errors": "Against 10 measured levels of dangling bonds at Si and SiC under SiO₂, HSE06 was 0.58 eV off on average (28% of the gap). That failed our check, as it did no better between like cases than predicting no change. On Si its +1/0 levels were on average 0.31 eV too low (28%), and its 0/−1 levels 0.13 eV too high (12%). On SiC those of a C adatom over a second-layer C, which may not be the measured centre, were 2.01 eV too high (62%). Against 46 measured levels of main-group defects in bulk crystals, placed in the middle of such stacks' channels, HSE06 gave a value for 43, and was 0.13 eV off on average (7% of the gap). That missed our marks, but beat predicting no change between like cases. Against 24 measured levels of transition metals placed likewise, HSE06 was 0.18 eV off on average (13% of the gap). That passed our check. Against 7 measured valence offsets of heterojunctions, HSE06 was 0.12 eV off on average (23% of their size). That missed our marks, but beat predicting no change between like cases. HSE06's isotropic hyperfine couplings were a median of 22% from 9 measured ones. That missed our marks, but beat predicting no change between like cases. A 4×4 k-mesh moved r²SCAN's formation energies of seven defects by up to 0.03 eV (about 1%) in a stack on Si that is 12 Å wide, and a Si vacancy's by 0.18 eV (about 5%) in one of 11 Å. The search for forms had one round unless the method says two, and it can miss a lower one, above all in a glass. After one round, a harder search put some charge over 0.1 eV lower in r²SCAN in 18 of 70 random defects, by 0.55 eV on average (19% of those formation energies) and up to 1.3. After two, a third round did so in 8 of 50 others, by 0.47 eV on average (23% of those formation energies) and up to 1.0. A state with fewer than two unpaired electrons had our DFT code's light search for lower electronic states, and its standard one lowered none of 180 such states. In 139 defects, VASP's r²SCAN levels on the same structures differed by 0.02 eV on average (0.8% of the first layer's HSE06 gap).", "notes": ["In HSE06's charge +4, +3 and +2 a neighbouring N has moved into the vacant site and left its own, which makes another defect. So a level between such a charge and another joins two different defects.", "In a cell of twice the area, charge −3 relaxed to other bonds, which is part of its change there.", "HSE06's charge +1 has opposed spins, and is a broken-symmetry state.", "At a level outside the gap of GaN, one of the two charges would in time give its carrier to those bands. It stays at the defect here, since this thin cell's gap is wider or its own atoms hold it."], "conventions": "Edges, levels and orbitals count from each functional's own valence edge of GaN, where that layer comes nearest to the defect. A formation energy has the Fermi level there, and exchanges atoms with fcc Al. A solid element has its r²SCAN structure, a dense k-mesh, and no spin unless it's Cr, Mn, Fe, Co or Ni. A hybrid's energy for a metal is a doubtful zero, as the program often warned there of an unstable state, and its search lowered Co and Ni by 0.1 to 0.3 eV an atom. Atoms keep their numbers in the clean stack. The near atoms' places count from the defect's centre, with z across the layers. Each is at its periodic image nearest that, so a bond may cross the cell's edge. An IAO charge is an atom's charge in our DFT code's intrinsic atomic orbitals. A distortion includes any shift of whole layers against each other, which so small a cell can exaggerate.", "the_site_in_the_clean_stack_in_HSE06": {"atoms": [{"atom": "Al243", "bonds_angstrom": ["N 1.890", "N 1.899", "N 1.899", "N 1.899"], "bond_angles_degrees": [108.5, 108.5, 108.5, 110.4, 110.4, 110.4], "iao_charge": 1.08}], "distances_between_its_neighbours_angstrom": [3.08, 3.08, 3.08, 3.12, 3.12, 3.12]}, "band_edges_eV": {"HSE06": {"GaN": {"valence": 0.0, "conduction": 3.21}, "Al₀.₂₅Ga₀.₇₅N": {"valence": -0.27, "conduction": 3.45}}, "HISS": {"GaN": {"valence": 0.0, "conduction": 4.06}, "Al₀.₂₅Ga₀.₇₅N": {"valence": -0.3, "conduction": 4.3}}, "TASK": {"GaN": {"valence": 0.0, "conduction": 3.11}, "Al₀.₂₅Ga₀.₇₅N": {"valence": -0.28, "conduction": 3.4}}, "r²SCAN": {"GaN": {"valence": 0.0, "conduction": 2.36}, "Al₀.₂₅Ga₀.₇₅N": {"valence": -0.26, "conduction": 2.63}}, "G₀W₀ from HSE06, in the bulk crystal, on HSE06's scale, with no like correction to the defect's levels": {"known_error": "G₀W₀'s edges aren't shown to be better than the hybrids'. It has no vertex terms or vibrations, its gap of Si is 1.41 eV, or 26% over the 1.12 measured at room temperature, and a start from r²SCAN made seven crystals' gaps 6 to 15% narrower.", "GaN": {"valence": -0.8, "conduction": 3.11}, "Al₀.₂₅Ga₀.₇₅N": {"valence": -1.1, "conduction": 3.38}}}, "lowest held charges as the Fermi level rises through the gap of GaN": {"HSE06": ["+3", "0", "−1", "−2", "−3"], "HISS": ["+4", "+3", "+1", "0", "−1", "−2", "−3"], "TASK": ["+3", "0", "−1", "−2", "−3"], "r²SCAN": ["+3", "0", "−1", "−2", "−3"]}, "charge_transition_levels": [{"charges": "+4/+3", "eV": {"HSE06": -0.04, "HISS": 0.38, "TASK": -0.58, "r²SCAN": -0.54}, "against GaN": {"under the valence edge": ["HSE06", "TASK", "r²SCAN"], "in the gap": ["HISS"]}, "in_HSE06": {"both_charges_can_be_the_lowest": true, "mass_weighted_distortion_angstrom_root_u": 2.0, "from the edges of GaN, eV": {"over_valence": -0.04, "under_conduction": 3.25}, "from the edges of Al₀.₂₅Ga₀.₇₅N, eV": {"over_valence": 0.23, "under_conduction": 3.49}, "at the fixed atoms of charge +4": {"vertical_level_eV": 0.66, "relaxation_energy_eV": 0.7}, "eV in a cell of twice the area": -0.01}}, {"charges": "+3/+2", "eV": {"HSE06": 0.92, "HISS": 1.55, "TASK": 0.64, "r²SCAN": 0.36}, "against GaN": {"in the gap": ["HSE06", "HISS", "TASK", "r²SCAN"]}, "in_HSE06": {"both_charges_can_be_the_lowest": false, "mass_weighted_distortion_angstrom_root_u": 13.7, "note": "The two charges differ in their bonds, so the distortion and any relaxation energy include that rebonding, which may have a barrier.", "from the edges of GaN, eV": {"over_valence": 0.92, "under_conduction": 2.29}, "from the edges of Al₀.₂₅Ga₀.₇₅N, eV": {"over_valence": 1.19, "under_conduction": 2.53}, "at the fixed atoms of charge +3": {"vertical_level_eV": 2.03, "relaxation_energy_eV": 1.11}, "at the fixed atoms of charge +2": {"vertical_level_eV": -0.32, "relaxation_energy_eV": 1.24}, "eV in a cell of twice the area": 0.75}}, {"charges": "+3/0", "eV": {"HSE06": 0.83, "HISS": 1.08, "TASK": 0.08, "r²SCAN": 0.09}, "against GaN": {"in the gap": ["HSE06", "HISS", "TASK", "r²SCAN"]}, "in_HSE06": {"both_charges_can_be_the_lowest": true, "mass_weighted_distortion_angstrom_root_u": 11.5, "note": "The two charges differ in their bonds, so the distortion and any relaxation energy include that rebonding, which may have a barrier.", "from the edges of GaN, eV": {"over_valence": 0.83, "under_conduction": 2.38}, "from the edges of Al₀.₂₅Ga₀.₇₅N, eV": {"over_valence": 1.1, "under_conduction": 2.61}}}, {"charges": "+2/+1", "eV": {"HSE06": 0.94, "HISS": 0.31, "TASK": -0.38, "r²SCAN": -0.06}, "against GaN": {"in the gap": ["HSE06", "HISS"], "under the valence edge": ["TASK", "r²SCAN"]}, "in_HSE06": {"both_charges_can_be_the_lowest": false, "mass_weighted_distortion_angstrom_root_u": 11.8, "note": "The two charges differ in their bonds, so the distortion and any relaxation energy include that rebonding, which may have a barrier.", "from the edges of GaN, eV": {"over_valence": 0.94, "under_conduction": 2.27}, "from the edges of Al₀.₂₅Ga₀.₇₅N, eV": {"over_valence": 1.21, "under_conduction": 2.51}, "at the fixed atoms of charge +2": {"vertical_level_eV": 1.96, "relaxation_energy_eV": 1.02}, "eV in a cell of twice the area": 0.97}}, {"charges": "+1/0", "eV": {"HSE06": 0.64, "HISS": 1.37, "TASK": -0.03, "r²SCAN": -0.03}, "against GaN": {"in the gap": ["HSE06", "HISS"], "under the valence edge": ["TASK", "r²SCAN"]}, "in_HSE06": {"both_charges_can_be_the_lowest": false, "mass_weighted_distortion_angstrom_root_u": 1.5, "from the edges of GaN, eV": {"over_valence": 0.64, "under_conduction": 2.57}, "from the edges of Al₀.₂₅Ga₀.₇₅N, eV": {"over_valence": 0.91, "under_conduction": 2.81}, "at the fixed atoms of charge +1": {"vertical_level_eV": 0.99, "relaxation_energy_eV": 0.36}, "at the fixed atoms of charge 0": {"vertical_level_eV": 0.29, "relaxation_energy_eV": 0.35}, "eV in a cell of twice the area": 0.64}}, {"charges": "0/−1", "eV": {"HSE06": 1.35, "HISS": 1.61, "TASK": 0.85, "r²SCAN": 0.9}, "against GaN": {"in the gap": ["HSE06", "HISS", "TASK", "r²SCAN"]}, "in_HSE06": {"both_charges_can_be_the_lowest": true, "mass_weighted_distortion_angstrom_root_u": 2.0, "from the edges of GaN, eV": {"over_valence": 1.35, "under_conduction": 1.86}, "from the edges of Al₀.₂₅Ga₀.₇₅N, eV": {"over_valence": 1.62, "under_conduction": 2.09}, "at the fixed atoms of charge 0": {"vertical_level_eV": 1.96, "relaxation_energy_eV": 0.61}, "at the fixed atoms of charge −1": {"vertical_level_eV": 0.84, "relaxation_energy_eV": 0.51}, "eV in a cell of twice the area": 1.35}}, {"charges": "−1/−2", "eV": {"HSE06": 1.75, "HISS": 2.16, "TASK": 1.26, "r²SCAN": 1.3}, "against GaN": {"in the gap": ["HSE06", "HISS", "TASK", "r²SCAN"]}, "in_HSE06": {"both_charges_can_be_the_lowest": true, "mass_weighted_distortion_angstrom_root_u": 1.6, "from the edges of GaN, eV": {"over_valence": 1.75, "under_conduction": 1.46}, "from the edges of Al₀.₂₅Ga₀.₇₅N, eV": {"over_valence": 2.01, "under_conduction": 1.7}, "at the fixed atoms of charge −1": {"vertical_level_eV": 2.33, "relaxation_energy_eV": 0.59}, "at the fixed atoms of charge −2": {"vertical_level_eV": 1.23, "relaxation_energy_eV": 0.51}, "eV in a cell of twice the area": 1.79}}, {"charges": "−2/−3", "eV": {"HSE06": 2.05, "HISS": 2.51, "TASK": 1.6, "r²SCAN": 1.6}, "against GaN": {"in the gap": ["HSE06", "HISS", "TASK", "r²SCAN"]}, "in_HSE06": {"both_charges_can_be_the_lowest": true, "mass_weighted_distortion_angstrom_root_u": 2.9, "note": "The two charges differ in their bonds, so the distortion and any relaxation energy include that rebonding, which may have a barrier.", "from the edges of GaN, eV": {"over_valence": 2.05, "under_conduction": 1.16}, "from the edges of Al₀.₂₅Ga₀.₇₅N, eV": {"over_valence": 2.32, "under_conduction": 1.39}, "at the fixed atoms of charge −2": {"vertical_level_eV": 2.84}, "at the fixed atoms of charge −3": {"vertical_level_eV": 1.45, "relaxation_energy_eV": 0.6}, "eV in a cell of twice the area": 2.11}}], "U = E(q+1) + E(q−1) − 2E(q), in eV, by q": {"+3": {"HSE06": 0.96, "HISS": 1.16, "TASK": 1.23, "r²SCAN": 0.9}, "+2": {"HSE06": 0.02, "HISS": -1.24, "TASK": -1.02, "r²SCAN": -0.42}, "+1": {"HSE06": -0.3, "HISS": 1.06, "TASK": 0.35, "r²SCAN": 0.03}, "0": {"HSE06": 0.71, "HISS": 0.24, "TASK": 0.88, "r²SCAN": 0.93}, "−1": {"HSE06": 0.39, "HISS": 0.55, "TASK": 0.4, "r²SCAN": 0.4}, "−2": {"HSE06": 0.31, "HISS": 0.35, "TASK": 0.35, "r²SCAN": 0.3}}, "charge_states": [{"charge": "+4", "formation_energy_eV": {"HSE06": 7.26, "HISS": 6.48, "r²SCAN": 9.63}, "in_HSE06": {"net_spin_moment_mu_B": 1, "atoms": [{"atom": "N259", "bonds_angstrom": {"N239": 1.261, "Ga279": 2.03, "Ga287": 2.139}, "bond_angles_degrees": [107.5, 118.6, 119.3], "iao_charge": -0.36, "iao_charge_in_the_clean_stack": -0.91}, {"atom": "N239", "bonds_angstrom": {"N259": 1.261, "N231": 1.385}, "bond_angles_degrees": [120.3], "iao_charge": 0.07, "iao_charge_in_the_clean_stack": -0.91}, {"atom": "N235", "bonds_angstrom": {"Ga256": 1.919, "Ga247": 1.932, "Ga219": 1.952}, "bond_angles_degrees": [114.1, 114.6, 118.7], "iao_charge": -0.58, "iao_charge_in_the_clean_stack": -0.91}, {"atom": "N231", "bonds_angstrom": {"N239": 1.385, "Ga251": 2.066, "Ga254": 2.077, "Ga215": 2.121}, "bond_angles_degrees": [99.3, 101.9, 102.6, 107.4, 119.7, 123.6], "iao_charge": -0.51, "iao_charge_in_the_clean_stack": -0.91}, {"atom": "Ga223", "bonds_angstrom": {"N195": 1.874, "N204": 1.874, "N198": 1.877}, "bond_angles_degrees": [118.5, 118.5, 122.0], "iao_charge": 0.9, "iao_charge_in_the_clean_stack": 0.85}, {"atom": "Ga246", "bonds_angstrom": {"N226": 1.863, "N234": 1.87, "N262": 1.876}, "bond_angles_degrees": [116.5, 116.9, 119.5], "iao_charge": 0.9, "iao_charge_in_the_clean_stack": 0.85}, {"atom": "Ga252", "bonds_angstrom": {"N228": 1.861, "N232": 1.867, "N268": 1.878}, "bond_angles_degrees": [117.0, 117.5, 119.8], "iao_charge": 0.91, "iao_charge_in_the_clean_stack": 0.85}, {"atom": "Ga283", "bonds_angstrom": {"N299": 1.87, "N263": 1.877, "N272": 1.887}, "bond_angles_degrees": [115.6, 115.7, 120.9], "iao_charge": 0.9, "iao_charge_in_the_clean_stack": 0.85}], "distances_across_the_defect_angstrom": {"N259–N239": 1.26, "N239–N231": 1.38, "N259–N231": 2.3, "N239–N235": 2.89, "N235–N231": 3.34, "N259–N235": 3.34}, "new_bonds_angstrom": {"N231–N239": 1.38, "N239–N259": 1.26}, "broken_bonds_angstrom": {"Ga223–N239": 3.77, "N239–Ga246": 3.1, "N239–Ga252": 3.84, "N259–Ga283": 2.86}, "largest_move_of_a_host_atom_angstrom": {"within 5 Å": 1.96, "beyond": 0.12}, "hirshfeld_spins": {"N235": 0.76}, "hyperfine_couplings_MHz": [{"atom": "Ga256", "isotope": "Ga-69", "isotropic": -112.9, "principal_values": [-114.7, -113.5, -110.4]}, {"atom": "N235", "isotope": "N-14", "isotropic": 33.4, "principal_values": [-5.9, -5.8, 112.0]}, {"atom": "Ga247", "isotope": "Ga-69", "isotropic": -106.1, "principal_values": [-107.9, -106.4, -104.0]}, {"atom": "Ga219", "isotope": "Ga-69", "isotropic": -100.0, "principal_values": [-106.2, -101.5, -92.2]}], "localised_orbitals": [{"eV": 0.57, "spin": "down", "filling": 0.0, "share_on_the_near_atoms": 0.84, "largest_shares": {"N235": 0.66}}, {"eV": 1.42, "spin": "up", "filling": 0.0, "share_on_the_near_atoms": 0.79, "largest_shares": {"N239": 0.28, "N259": 0.19, "Ga246": 0.07, "N231": 0.07}}, {"eV": 1.45, "spin": "down", "filling": 0.0, "share_on_the_near_atoms": 0.77, "largest_shares": {"N239": 0.26, "N259": 0.17, "Ga246": 0.08, "N231": 0.06}}], "included_correction_for_periodic_images_eV": 1.4, "near_atoms_angstrom": {"N239": [-0.22, -0.61, 0.19], "N259": [-0.18, -0.43, 1.44], "N231": [-1.42, -0.88, -0.44], "N235": [0.01, 2.12, -0.71], "Ga215": [-1.52, -0.91, -2.55], "Ga287": [1.61, -0.97, 2.49], "Ga251": [-3.2, 0.04, 0.06], "Ga219": [0.02, 1.87, -2.65], "Ga247": [-1.66, 2.79, 0.0], "N195": [0.01, 0.03, -3.25], "Ga256": [1.65, 2.8, 0.0], "Ga279": [-1.76, -1.0, 2.58], "Ga254": [-1.61, -2.89, 0.05], "Ga283": [-0.02, 2.15, 2.66], "Ga246": [1.58, -3.14, 0.1], "Ga252": [3.53, 0.21, 0.09], "Ga223": [1.62, -0.91, -3.08], "N268": [3.15, 0.04, 1.92], "N272": [1.62, 2.74, 1.94], "N263": [-1.66, 2.73, 1.95], "N262": [1.55, -2.82, 1.94], "N228": [3.2, 1.86, -0.7], "N226": [-0.02, -3.71, -0.68], "N198": [1.57, -2.79, -3.16], "N204": [3.23, 0.05, -3.17], "N299": [-0.02, 1.8, 4.5], "N234": [3.21, -3.71, -0.63], "N232": [4.85, -0.91, -0.63]}}, "change of HSE06's formation energy in a cell of twice the area, eV": 0.1}, {"charge": "+3", "formation_energy_eV": {"HSE06": 7.22, "HISS": 6.87, "r²SCAN": 9.1}, "in_HSE06": {"net_spin_moment_mu_B": 0, "atoms": [{"atom": "N259", "bonds_angstrom": {"N239": 1.26, "Ga279": 2.015, "Ga287": 2.101}, "bond_angles_degrees": [109.0, 117.8, 118.9], "iao_charge": -0.36, "iao_charge_in_the_clean_stack": -0.91}, {"atom": "N239", "bonds_angstrom": {"N259": 1.26, "N231": 1.391}, "bond_angles_degrees": [120.0], "iao_charge": 0.1, "iao_charge_in_the_clean_stack": -0.91}, {"atom": "N235", "bonds_angstrom": {"Ga256": 1.85, "Ga247": 1.862, "Ga219": 1.872}, "bond_angles_degrees": [110.4, 110.6, 115.1], "iao_charge": -0.93, "iao_charge_in_the_clean_stack": -0.91}, {"atom": "N231", "bonds_angstrom": {"N239": 1.391, "Ga254": 2.057, "Ga251": 2.06, "Ga215": 2.117}, "bond_angles_degrees": [98.2, 101.4, 103.2, 108.5, 119.3, 124.2], "iao_charge": -0.51, "iao_charge_in_the_clean_stack": -0.91}, {"atom": "Ga223", "bonds_angstrom": {"N195": 1.866, "N204": 1.878, "N198": 1.883}, "bond_angles_degrees": [118.5, 118.7, 121.1], "iao_charge": 0.9, "iao_charge_in_the_clean_stack": 0.85}, {"atom": "Ga246", "bonds_angstrom": {"N226": 1.86, "N234": 1.873, "N262": 1.879}, "bond_angles_degrees": [115.8, 117.1, 119.7], "iao_charge": 0.89, "iao_charge_in_the_clean_stack": 0.85}, {"atom": "Ga252", "bonds_angstrom": {"N228": 1.856, "N232": 1.874, "N268": 1.882}, "bond_angles_degrees": [116.6, 117.4, 120.0], "iao_charge": 0.91, "iao_charge_in_the_clean_stack": 0.85}, {"atom": "Ga283", "bonds_angstrom": {"N263": 1.873, "N272": 1.883, "N299": 1.886}, "bond_angles_degrees": [114.7, 114.9, 121.8], "iao_charge": 0.91, "iao_charge_in_the_clean_stack": 0.85}], "distances_across_the_defect_angstrom": {"N259–N239": 1.26, "N239–N231": 1.39, "N259–N231": 2.3, "N239–N235": 2.78, "N235–N231": 3.22, "N259–N235": 3.23}, "new_bonds_angstrom": {"N231–N239": 1.39, "N239–N259": 1.26}, "broken_bonds_angstrom": {"Ga223–N239": 3.74, "N239–Ga246": 3.04, "N239–Ga252": 3.83, "N259–Ga283": 2.87}, "largest_move_of_a_host_atom_angstrom": {"within 5 Å": 1.95, "beyond": 0.11}, "localised_orbitals": [{"eV": -0.54, "spin": "both", "filling": 1.0, "share_on_the_near_atoms": 0.72, "largest_shares": {"N235": 0.57}}, {"eV": 1.85, "spin": "both", "filling": 0.0, "share_on_the_near_atoms": 0.76, "largest_shares": {"N239": 0.26, "N259": 0.17, "Ga246": 0.09, "N231": 0.05}}, {"eV": 2.17, "spin": "both", "filling": 0.0, "share_on_the_near_atoms": 0.64, "largest_shares": {"Ga252": 0.17, "N239": 0.13, "Ga246": 0.1, "Ga223": 0.08}}], "included_correction_for_periodic_images_eV": 0.75, "near_atoms_angstrom": {"N239": [-0.2, -0.67, 0.21], "N259": [-0.17, -0.47, 1.45], "N231": [-1.42, -0.9, -0.42], "N235": [0.01, 1.97, -0.65], "Ga215": [-1.51, -0.9, -2.54], "Ga287": [1.59, -0.97, 2.48], "Ga219": [0.02, 1.88, -2.52], "Ga247": [-1.57, 2.75, -0.04], "Ga256": [1.57, 2.76, -0.04], "Ga251": [-3.18, 0.05, 0.06], "N195": [0.01, 0.04, -3.25], "Ga279": [-1.76, -1.0, 2.57], "Ga254": [-1.62, -2.9, 0.05], "Ga283": [-0.02, 2.14, 2.63], "Ga246": [1.57, -3.14, 0.09], "Ga252": [3.52, 0.22, 0.08], "Ga223": [1.61, -0.9, -3.05], "N268": [3.15, 0.04, 1.91], "N272": [1.62, 2.75, 1.94], "N263": [-1.66, 2.74, 1.95], "N262": [1.55, -2.83, 1.95], "N226": [-0.02, -3.71, -0.68], "N228": [3.2, 1.88, -0.7], "N198": [1.57, -2.78, -3.15], "N204": [3.23, 0.05, -3.17], "N299": [-0.02, 1.8, 4.49], "N234": [3.21, -3.7, -0.62], "N232": [4.85, -0.9, -0.62]}}, "change of HSE06's formation energy in a cell of twice the area, eV": 0.13, "higher_forms_without_the_electronic_search": {"HSE06": [{"eV_higher": 0.12, "net_spin_moment_mu_B": 0, "new_bonds_angstrom": {"N231–N239": 1.53, "N235–N239": 1.54, "N239–N259": 1.53}, "broken_bonds_angstrom": {"Ga223–N239": 3.73, "N239–Ga246": 3.67, "N239–Ga252": 3.67}}], "r²SCAN": [{"eV_higher": 0.04, "net_spin_moment_mu_B": 0, "new_bonds_angstrom": {"N231–N235": 1.41, "N235–N259": 1.28}, "broken_bonds_angstrom": {"Ga219–N235": 3.71, "N235–Ga247": 3.08, "N235–Ga256": 3.75, "N259–Ga287": 2.78}}, {"eV_higher": 0.16, "net_spin_moment_mu_B": 0, "new_bonds_angstrom": {"N231–N239": 1.56, "N235–N239": 1.57, "N239–N259": 1.56}, "broken_bonds_angstrom": {"Ga223–N239": 3.68, "N239–Ga246": 3.63, "N239–Ga252": 3.64}}, {"eV_higher": 0.28, "net_spin_moment_mu_B": 0, "new_bonds_angstrom": {"N231–N239": 1.4, "N235–N239": 1.4, "N239–N259": 1.31}, "broken_bonds_angstrom": {"Ga223–N239": 3.74, "N239–Ga246": 3.74, "N239–Ga252": 3.72, "N259–Ga287": 2.73}}, {"eV_higher": 0.33, "net_spin_moment_mu_B": 0, "new_bonds_angstrom": {"N231–N235": 1.4, "N235–N239": 1.4, "N235–N259": 1.31}, "broken_bonds_angstrom": {"Ga219–N235": 3.73, "N235–Ga247": 3.71, "N235–Ga256": 3.71, "N259–Ga283": 2.71}}]}}, {"charge": "+2", "formation_energy_eV": {"HSE06": 8.14, "HISS": 8.42, "r²SCAN": 9.46}, "in_HSE06": {"net_spin_moment_mu_B": 1, "atoms": [{"atom": "N259", "bonds_angstrom": {"N235": 1.414, "Ga287": 2.056, "Ga279": 2.057, "Ga283": 2.253}, "bond_angles_degrees": [98.6, 98.6, 104.3, 113.2, 113.2, 125.9], "iao_charge": -0.53, "iao_charge_in_the_clean_stack": -0.91}, {"atom": "N239", "bonds_angstrom": {"N235": 1.435, "Ga246": 2.057, "Ga223": 2.124, "Ga252": 2.183}, "bond_angles_degrees": [96.0, 102.6, 103.0, 107.8, 122.0, 122.5], "iao_charge": -0.54, "iao_charge_in_the_clean_stack": -0.91}, {"atom": "N235", "bonds_angstrom": {"N259": 1.414, "N239": 1.435, "N231": 1.435}, "bond_angles_degrees": [117.9, 118.0, 119.0], "iao_charge": 0.27, "iao_charge_in_the_clean_stack": -0.91}, {"atom": "N231", "bonds_angstrom": {"N235": 1.435, "Ga254": 2.057, "Ga215": 2.124, "Ga251": 2.184}, "bond_angles_degrees": [96.0, 102.6, 102.9, 107.8, 122.0, 122.5], "iao_charge": -0.54, "iao_charge_in_the_clean_stack": -0.91}, {"atom": "Ga219", "bonds_angstrom": {"N199": 1.94, "N208": 1.94, "N195": 1.957}, "bond_angles_degrees": [106.8, 106.8, 113.6], "iao_charge": 0.68, "iao_charge_in_the_clean_stack": 0.85}, {"atom": "Ga247", "bonds_angstrom": {"N237": 1.944, "N227": 1.954, "N263": 1.968}, "bond_angles_degrees": [104.2, 108.4, 108.9], "iao_charge": 0.65, "iao_charge_in_the_clean_stack": 0.85}, {"atom": "Ga256", "bonds_angstrom": {"N230": 1.944, "N228": 1.955, "N272": 1.968}, "bond_angles_degrees": [104.2, 108.4, 108.9], "iao_charge": 0.65, "iao_charge_in_the_clean_stack": 0.85}], "distances_across_the_defect_angstrom": {"N259–N235": 1.41, "N239–N235": 1.43, "N235–N231": 1.44, "N259–N231": 2.44, "N259–N239": 2.44, "N239–N231": 2.47}, "new_bonds_angstrom": {"N231–N235": 1.44, "N235–N239": 1.43, "N235–N259": 1.41}, "broken_bonds_angstrom": {"Ga219–N235": 3.6, "N235–Ga247": 3.6, "N235–Ga256": 3.6}, "largest_move_of_a_host_atom_angstrom": {"within 5 Å": 2.4, "beyond": 0.05}, "hirshfeld_spins": {"N235": 0.43, "N259": 0.11, "N231": 0.09, "N239": 0.09}, "hyperfine_couplings_MHz": [{"atom": "N235", "isotope": "N-14", "isotropic": 66.8, "principal_values": [35.7, 35.7, 129.0]}, {"atom": "Ga254", "isotope": "Ga-69", "isotropic": 90.8, "principal_values": [78.4, 79.4, 114.7]}, {"atom": "Ga246", "isotope": "Ga-69", "isotropic": 89.4, "principal_values": [76.9, 78.0, 113.2]}, {"atom": "N259", "isotope": "N-14", "isotropic": 5.7, "principal_values": [-1.0, -0.5, 18.6]}], "localised_orbitals": [{"eV": -0.19, "spin": "up", "filling": 1.0, "share_on_the_near_atoms": 0.63, "largest_shares": {"N235": 0.18, "N259": 0.09, "N231": 0.07, "N239": 0.07}}, {"eV": 1.79, "spin": "down", "filling": 0.0, "share_on_the_near_atoms": 0.82, "largest_shares": {"N235": 0.36, "N259": 0.1, "N231": 0.09, "N239": 0.09}}], "included_correction_for_periodic_images_eV": 0.37, "near_atoms_angstrom": {"N235": [0.0, -0.48, 0.16], "N259": [0.0, -0.2, 1.54], "N231": [-1.24, -0.88, -0.45], "N239": [1.24, -0.88, -0.45], "Ga215": [-1.52, -0.87, -2.56], "Ga283": [0.0, 1.84, 2.49], "Ga223": [1.52, -0.87, -2.56], "Ga251": [-3.14, 0.06, 0.04], "Ga252": [3.15, 0.06, 0.04], "Ga279": [-1.62, -0.99, 2.53], "Ga287": [1.63, -0.99, 2.53], "Ga247": [-1.51, 2.78, -0.08], "Ga256": [1.51, 2.78, -0.08], "Ga219": [0.0, 1.94, -2.51], "N195": [0.0, 0.1, -3.2], "Ga254": [-1.56, -2.85, 0.04], "Ga246": [1.56, -2.85, 0.04], "N263": [-1.61, 2.7, 1.88], "N272": [1.61, 2.7, 1.88], "N227": [-3.12, 1.84, -0.68], "N228": [3.12, 1.84, -0.68], "N199": [-1.62, 2.78, -3.16], "N208": [1.62, 2.78, -3.16], "N237": [-1.63, 4.64, -0.63], "N230": [1.63, 4.64, -0.62]}}, "change of HSE06's formation energy in a cell of twice the area, eV": -0.04, "higher_forms_without_the_electronic_search": {"HSE06": [{"eV_higher": 0.08, "net_spin_moment_mu_B": 1, "new_bonds_angstrom": {"N231–N239": 1.44, "N239–N259": 1.42}, "broken_bonds_angstrom": {"Ga223–N239": 3.74, "N239–Ga246": 3.0, "N239–Ga252": 3.73}}], "r²SCAN": [{"eV_higher": 0.05, "net_spin_moment_mu_B": 1, "new_bonds_angstrom": {"N231–N239": 1.46, "N239–N259": 1.44}, "broken_bonds_angstrom": {"Ga223–N239": 3.69, "N239–Ga246": 2.99, "N239–Ga252": 3.69}}, {"eV_higher": 0.13, "net_spin_moment_mu_B": 1, "new_bonds_angstrom": {"Ga223–N231": 2.07, "N231–N239": 1.55, "N231–Ga246": 2.1, "N231–Ga252": 2.02, "N235–N239": 1.55, "N239–N259": 1.54}, "broken_bonds_angstrom": {"Ga215–N231": 3.79, "Ga223–N239": 3.08, "N231–Ga251": 4.76, "N231–Ga254": 3.78, "N239–Ga246": 3.11, "N239–Ga252": 3.03}}]}}, {"charge": "+1", "formation_energy_eV": {"HSE06": 9.08, "HISS": 8.73, "r²SCAN": 9.39}, "in_HSE06": {"net_spin_moment_mu_B": 0, "atoms": [{"atom": "N259", "bonds_angstrom": {"Ga287": 1.939, "Ga283": 1.939, "Ga279": 1.941}, "bond_angles_degrees": [115.3, 115.4, 115.5], "iao_charge": -0.59, "iao_charge_in_the_clean_stack": -0.91}, {"atom": "N239", "bonds_angstrom": {"Ga246": 1.936, "Ga252": 1.936, "Ga223": 1.949}, "bond_angles_degrees": [114.5, 114.6, 117.9], "iao_charge": -0.57, "iao_charge_in_the_clean_stack": -0.91}, {"atom": "N235", "bonds_angstrom": {"Ga247": 1.936, "Ga256": 1.937, "Ga219": 1.95}, "bond_angles_degrees": [114.5, 114.6, 118.1], "iao_charge": -0.57, "iao_charge_in_the_clean_stack": -0.91}, {"atom": "N231", "bonds_angstrom": {"Ga251": 1.936, "Ga254": 1.937, "Ga215": 1.948}, "bond_angles_degrees": [114.6, 114.6, 117.8], "iao_charge": -0.57, "iao_charge_in_the_clean_stack": -0.91}], "distances_across_the_defect_angstrom": {"N259–N239": 3.54, "N259–N235": 3.54, "N259–N231": 3.55, "N239–N231": 3.63, "N235–N231": 3.64, "N239–N235": 3.64}, "largest_move_of_a_host_atom_angstrom": {"within 5 Å": 0.31, "beyond": 0.03}, "hirshfeld_spins": {"N231": 0.76, "N235": -0.76, "N239": -0.76, "N259": 0.74}, "localised_orbitals": [{"eV": 1.21, "spin": "down", "filling": 0.0, "share_on_the_near_atoms": 0.8, "largest_shares": {"N231": 0.35, "N259": 0.34}}, {"eV": 1.22, "spin": "up", "filling": 0.0, "share_on_the_near_atoms": 0.83, "largest_shares": {"N235": 0.36, "N239": 0.34}}, {"eV": 1.68, "spin": "up", "filling": 0.0, "share_on_the_near_atoms": 0.83, "largest_shares": {"N239": 0.38, "N235": 0.36}}], "included_correction_for_periodic_images_eV": 0.09, "near_atoms_angstrom": {"N259": [0.0, 0.0, 2.16], "N239": [1.82, -1.05, -0.69], "N235": [0.0, 2.1, -0.69], "N231": [-1.82, -1.05, -0.7], "Ga279": [-1.64, -0.95, 2.58], "Ga283": [0.0, 1.89, 2.58], "Ga287": [1.64, -0.95, 2.58], "Ga219": [0.0, 1.84, -2.63], "Ga223": [1.59, -0.92, -2.63], "Ga215": [-1.59, -0.92, -2.63], "N195": [0.0, 0.0, -3.23], "Ga252": [3.24, 0.04, 0.03], "Ga251": [-3.24, 0.04, 0.02], "Ga256": [1.66, 2.79, 0.03], "Ga247": [-1.66, 2.79, 0.03], "Ga254": [-1.59, -2.83, 0.02], "Ga246": [1.59, -2.83, 0.02]}}, "change of HSE06's formation energy in a cell of twice the area, eV": -0.01, "higher_forms_without_the_electronic_search": {"HSE06": [{"eV_higher": 0.06, "net_spin_moment_mu_B": 4}], "r²SCAN": [{"eV_higher": 0.07, "net_spin_moment_mu_B": 4}, {"eV_higher": 0.42, "net_spin_moment_mu_B": 0, "new_bonds_angstrom": {"N231–N239": 1.56, "N235–N239": 1.56, "N239–N259": 1.56}, "broken_bonds_angstrom": {"Ga223–N239": 3.33, "N239–Ga246": 3.36, "N239–Ga252": 3.35}}, {"eV_higher": 0.48, "net_spin_moment_mu_B": 0, "new_bonds_angstrom": {"N231–N235": 1.57, "N235–N239": 1.57, "N235–N259": 1.55}, "broken_bonds_angstrom": {"Ga219–N235": 3.32, "N235–Ga247": 3.33, "N235–Ga256": 3.33}}, {"eV_higher": 0.73, "net_spin_moment_mu_B": 2, "new_bonds_angstrom": {"N231–N239": 1.43, "N231–N259": 1.42}, "broken_bonds_angstrom": {"Ga215–N231": 3.56, "N231–Ga251": 3.59, "N231–Ga254": 3.41}}, {"eV_higher": 0.81, "net_spin_moment_mu_B": 2, "new_bonds_angstrom": {"N231–N239": 1.45, "N231–N259": 1.44}, "broken_bonds_angstrom": {"Ga215–N231": 3.48, "N231–Ga251": 3.5, "N231–Ga254": 2.87}}, {"eV_higher": 1.37, "net_spin_moment_mu_B": 0}]}}, {"charge": "0", "formation_energy_eV": {"HSE06": 9.72, "HISS": 10.1, "r²SCAN": 9.37}, "in_HSE06": {"net_spin_moment_mu_B": 3, "atoms": [{"atom": "N259", "bonds_angstrom": {"Ga279": 1.916, "Ga287": 1.916, "Ga283": 1.916}, "bond_angles_degrees": [114.4, 114.4, 114.5], "iao_charge": -0.67, "iao_charge_in_the_clean_stack": -0.91}, {"atom": "N239", "bonds_angstrom": {"Ga252": 1.915, "Ga246": 1.916, "Ga223": 1.922}, "bond_angles_degrees": [113.5, 113.6, 116.9], "iao_charge": -0.66, "iao_charge_in_the_clean_stack": -0.91}, {"atom": "N235", "bonds_angstrom": {"Ga247": 1.916, "Ga256": 1.916, "Ga219": 1.923}, "bond_angles_degrees": [113.6, 113.7, 117.0], "iao_charge": -0.66, "iao_charge_in_the_clean_stack": -0.91}, {"atom": "N231", "bonds_angstrom": {"Ga251": 1.916, "Ga254": 1.917, "Ga215": 1.923}, "bond_angles_degrees": [113.6, 113.6, 117.0], "iao_charge": -0.65, "iao_charge_in_the_clean_stack": -0.91}], "distances_across_the_defect_angstrom": {"N259–N239": 3.43, "N259–N235": 3.43, "N259–N231": 3.44, "N239–N231": 3.53, "N239–N235": 3.53, "N235–N231": 3.54}, "largest_move_of_a_host_atom_angstrom": {"within 5 Å": 0.25, "beyond": 0.02}, "hirshfeld_spins": {"N231": 0.62, "N235": 0.61, "N239": 0.6, "N259": 0.58}, "hyperfine_couplings_MHz": [{"atom": "N231", "isotope": "N-14", "isotropic": 12.8, "principal_values": [2.0, 2.1, 34.4]}, {"atom": "N235", "isotope": "N-14", "isotropic": 12.8, "principal_values": [2.1, 2.1, 34.2]}, {"atom": "N239", "isotope": "N-14", "isotropic": 12.8, "principal_values": [2.2, 2.2, 34.0]}, {"atom": "N259", "isotope": "N-14", "isotropic": 13.3, "principal_values": [3.1, 3.1, 33.6]}], "localised_orbitals": [{"eV": 0.43, "spin": "down", "filling": 1.0, "share_on_the_near_atoms": 0.78, "largest_shares": {"N259": 0.18, "N239": 0.17, "N235": 0.17, "N231": 0.16}}, {"eV": 1.76, "spin": "down", "filling": 0.0, "share_on_the_near_atoms": 0.83, "largest_shares": {"N239": 0.26, "N231": 0.22, "N235": 0.22}}, {"eV": 1.82, "spin": "down", "filling": 0.0, "share_on_the_near_atoms": 0.82, "largest_shares": {"N235": 0.32, "N239": 0.14, "N231": 0.14, "N259": 0.13}}, {"eV": 1.86, "spin": "down", "filling": 0.0, "share_on_the_near_atoms": 0.82, "largest_shares": {"N259": 0.36, "N231": 0.2, "N239": 0.14}}], "included_correction_for_periodic_images_eV": 0.0, "near_atoms_angstrom": {"N259": [0.0, 0.0, 2.09], "N239": [1.76, -1.02, -0.67], "N235": [0.0, 2.04, -0.67], "N231": [-1.77, -1.02, -0.67], "Ga283": [0.0, 1.86, 2.55], "Ga287": [1.61, -0.93, 2.55], "Ga279": [-1.61, -0.93, 2.55], "Ga219": [0.0, 1.82, -2.58], "Ga223": [1.58, -0.91, -2.58], "Ga215": [-1.58, -0.91, -2.58], "Ga252": [3.21, 0.03, 0.02], "Ga256": [1.63, 2.76, 0.02], "Ga247": [-1.64, 2.76, 0.02], "Ga251": [-3.21, 0.03, 0.02], "Ga246": [1.58, -2.8, 0.02], "Ga254": [-1.58, -2.8, 0.02], "N195": [0.0, 0.0, -3.24]}}, "change of HSE06's formation energy in a cell of twice the area, eV": 0.0, "higher_forms_without_the_electronic_search": {"HSE06": [{"eV_higher": 0.07, "net_spin_moment_mu_B": 1}], "r²SCAN": [{"eV_higher": 0.13, "net_spin_moment_mu_B": 1}, {"eV_higher": 3.65, "net_spin_moment_mu_B": 3, "new_bonds_angstrom": {"N231–N239": 1.45, "N239–N259": 1.44}, "broken_bonds_angstrom": {"Ga223–N239": 3.36, "N239–Ga246": 2.74, "N239–Ga252": 3.43}}]}}, {"charge": "−1", "formation_energy_eV": {"HSE06": 11.07, "HISS": 11.71, "r²SCAN": 10.27}, "in_HSE06": {"net_spin_moment_mu_B": 2, "atoms": [{"atom": "N259", "bonds_angstrom": {"Ga287": 1.919, "Ga279": 1.922, "Ga283": 1.922}, "bond_angles_degrees": [116.3, 116.3, 116.4], "iao_charge": -0.59, "iao_charge_in_the_clean_stack": -0.91}, {"atom": "N239", "bonds_angstrom": {"Ga252": 1.922, "Ga246": 1.924, "Ga223": 1.933}, "bond_angles_degrees": [114.5, 114.6, 119.4], "iao_charge": -0.58, "iao_charge_in_the_clean_stack": -0.91}, {"atom": "N235", "bonds_angstrom": {"Ga256": 1.854, "Ga247": 1.864, "Ga219": 1.871}, "bond_angles_degrees": [110.5, 111.9, 115.9], "iao_charge": -0.9, "iao_charge_in_the_clean_stack": -0.91}, {"atom": "N231", "bonds_angstrom": {"Ga254": 1.856, "Ga251": 1.862, "Ga215": 1.87}, "bond_angles_degrees": [110.6, 111.8, 115.9], "iao_charge": -0.9, "iao_charge_in_the_clean_stack": -0.91}], "distances_across_the_defect_angstrom": {"N259–N235": 3.42, "N259–N231": 3.42, "N235–N231": 3.44, "N239–N235": 3.52, "N239–N231": 3.52, "N259–N239": 3.55}, "largest_move_of_a_host_atom_angstrom": {"within 5 Å": 0.31, "beyond": 0.02}, "hirshfeld_spins": {"N239": 0.74, "N259": 0.72}, "hyperfine_couplings_MHz": [{"atom": "N239", "isotope": "N-14", "isotropic": 18.6, "principal_values": [-0.8, -0.6, 57.1]}, {"atom": "N259", "isotope": "N-14", "isotropic": 19.0, "principal_values": [0.0, 0.2, 56.8]}, {"atom": "N231", "isotope": "N-14", "isotropic": 4.1, "principal_values": [2.2, 2.4, 7.7]}, {"atom": "N235", "isotope": "N-14", "isotropic": 4.0, "principal_values": [2.2, 2.4, 7.5]}], "localised_orbitals": [{"eV": 0.42, "spin": "down", "filling": 1.0, "share_on_the_near_atoms": 0.73, "largest_shares": {"N235": 0.27, "N231": 0.27, "N259": 0.05, "N239": 0.05}}, {"eV": 0.43, "spin": "up", "filling": 1.0, "share_on_the_near_atoms": 0.71, "largest_shares": {"N231": 0.29, "N235": 0.29}}, {"eV": 0.79, "spin": "up", "filling": 1.0, "share_on_the_near_atoms": 0.77, "largest_shares": {"N231": 0.33, "N235": 0.33}}, {"eV": 1.06, "spin": "down", "filling": 1.0, "share_on_the_near_atoms": 0.79, "largest_shares": {"N231": 0.34, "N235": 0.34}}, {"eV": 2.18, "spin": "down", "filling": 0.0, "share_on_the_near_atoms": 0.81, "largest_shares": {"N259": 0.33, "N239": 0.28, "N231": 0.06, "N235": 0.06}}, {"eV": 2.48, "spin": "down", "filling": 0.0, "share_on_the_near_atoms": 0.82, "largest_shares": {"N239": 0.4, "N259": 0.32}}], "included_correction_for_periodic_images_eV": 0.1, "near_atoms_angstrom": {"N235": [0.02, 1.97, -0.62], "N231": [-1.7, -1.01, -0.62], "N259": [0.0, 0.0, 2.17], "N239": [1.82, -1.05, -0.69], "Ga219": [0.0, 1.82, -2.49], "Ga215": [-1.58, -0.92, -2.49], "Ga247": [-1.57, 2.73, -0.01], "Ga251": [-3.15, -0.01, -0.01], "Ga283": [0.0, 1.89, 2.54], "Ga279": [-1.63, -0.95, 2.54], "Ga223": [1.57, -0.91, -2.6], "Ga287": [1.63, -0.94, 2.56], "Ga256": [1.58, 2.76, -0.01], "Ga254": [-1.61, -2.76, -0.01], "Ga252": [3.22, 0.05, 0.02], "Ga246": [1.57, -2.82, 0.02], "N195": [-0.01, 0.0, -3.23]}}, "change of HSE06's formation energy in a cell of twice the area, eV": -0.01, "higher_forms_without_the_electronic_search": {"r²SCAN": [{"eV_higher": 0.65, "net_spin_moment_mu_B": 0}]}}, {"charge": "−2", "formation_energy_eV": {"HSE06": 12.82, "HISS": 13.87, "r²SCAN": 11.57}, "in_HSE06": {"net_spin_moment_mu_B": 1, "atoms": [{"atom": "N259", "bonds_angstrom": {"Ga287": 1.841, "Ga283": 1.851, "Ga279": 1.851}, "bond_angles_degrees": [114.9, 115.4, 115.6], "iao_charge": -0.92, "iao_charge_in_the_clean_stack": -0.91}, {"atom": "N239", "bonds_angstrom": {"Ga252": 1.921, "Ga246": 1.924, "Ga223": 1.927}, "bond_angles_degrees": [115.3, 115.5, 118.9], "iao_charge": -0.57, "iao_charge_in_the_clean_stack": -0.91}, {"atom": "N235", "bonds_angstrom": {"Ga256": 1.847, "Ga219": 1.848, "Ga247": 1.854}, "bond_angles_degrees": [112.5, 113.9, 115.9], "iao_charge": -0.91, "iao_charge_in_the_clean_stack": -0.91}, {"atom": "N231", "bonds_angstrom": {"Ga215": 1.848, "Ga254": 1.848, "Ga251": 1.852}, "bond_angles_degrees": [112.6, 113.8, 116.1], "iao_charge": -0.91, "iao_charge_in_the_clean_stack": -0.91}], "distances_across_the_defect_angstrom": {"N259–N235": 3.45, "N259–N231": 3.45, "N259–N239": 3.51, "N235–N231": 3.51, "N239–N235": 3.57, "N239–N231": 3.57}, "largest_move_of_a_host_atom_angstrom": {"within 5 Å": 0.32, "beyond": 0.08}, "hirshfeld_spins": {"N239": 0.75}, "hyperfine_couplings_MHz": [{"atom": "N239", "isotope": "N-14", "isotropic": 38.1, "principal_values": [-1.0, -0.9, 116.1]}, {"atom": "Ga223", "isotope": "Ga-69", "isotropic": -104.3, "principal_values": [-110.2, -106.0, -96.7]}, {"atom": "Ga252", "isotope": "Ga-69", "isotropic": -106.7, "principal_values": [-108.0, -107.8, -104.3]}, {"atom": "Ga246", "isotope": "Ga-69", "isotropic": -103.0, "principal_values": [-104.5, -104.1, -100.6]}], "localised_orbitals": [{"eV": 1.3, "spin": "up", "filling": 1.0, "share_on_the_near_atoms": 0.79, "largest_shares": {"N231": 0.34, "N235": 0.33}}, {"eV": 1.33, "spin": "up", "filling": 1.0, "share_on_the_near_atoms": 0.76, "largest_shares": {"N259": 0.44, "N235": 0.12, "N231": 0.12}}, {"eV": 1.37, "spin": "down", "filling": 1.0, "share_on_the_near_atoms": 0.8, "largest_shares": {"N235": 0.34, "N231": 0.34}}, {"eV": 1.41, "spin": "down", "filling": 1.0, "share_on_the_near_atoms": 0.77, "largest_shares": {"N259": 0.45, "N231": 0.12, "N235": 0.11}}, {"eV": 2.69, "spin": "down", "filling": 0.0, "share_on_the_near_atoms": 0.84, "largest_shares": {"N239": 0.69}}], "included_correction_for_periodic_images_eV": 0.39, "near_atoms_angstrom": {"N235": [0.01, 2.02, -0.66], "N231": [-1.74, -1.02, -0.66], "N259": [0.02, -0.01, 2.13], "N239": [1.82, -1.06, -0.69], "Ga283": [0.0, 1.8, 2.52], "Ga279": [-1.55, -0.91, 2.52], "Ga219": [0.0, 1.83, -2.5], "Ga215": [-1.59, -0.92, -2.5], "Ga287": [1.57, -0.91, 2.56], "Ga247": [-1.57, 2.73, 0.0], "Ga251": [-3.15, -0.01, 0.0], "Ga223": [1.56, -0.9, -2.59], "Ga256": [1.57, 2.76, 0.0], "Ga254": [-1.6, -2.74, 0.0], "Ga252": [3.21, 0.05, 0.04], "Ga246": [1.56, -2.82, 0.04], "N195": [-0.01, 0.0, -3.24]}}, "change of HSE06's formation energy in a cell of twice the area, eV": 0.04}, {"charge": "−3", "formation_energy_eV": {"HSE06": 14.87, "HISS": 16.39, "r²SCAN": 13.17}, "in_HSE06": {"net_spin_moment_mu_B": 0, "atoms": [{"atom": "N259", "bonds_angstrom": {"Ga287": 1.857, "Ga279": 1.857, "Ga283": 1.857, "Al307": 2.25}, "bond_angles_degrees": [89.8, 89.8, 89.8, 119.9, 120.0, 120.1], "iao_charge": -0.94, "iao_charge_in_the_clean_stack": -0.91}, {"atom": "N239", "bonds_angstrom": {"Ga252": 1.845, "Ga246": 1.846, "Ga223": 1.85}, "bond_angles_degrees": [112.8, 112.8, 117.4], "iao_charge": -0.92, "iao_charge_in_the_clean_stack": -0.91}, {"atom": "N235", "bonds_angstrom": {"Ga247": 1.845, "Ga256": 1.846, "Ga219": 1.85}, "bond_angles_degrees": [112.8, 112.9, 117.3], "iao_charge": -0.92, "iao_charge_in_the_clean_stack": -0.91}, {"atom": "N231", "bonds_angstrom": {"Ga251": 1.844, "Ga254": 1.846, "Ga215": 1.85}, "bond_angles_degrees": [112.8, 112.8, 117.5], "iao_charge": -0.92, "iao_charge_in_the_clean_stack": -0.91}], "distances_across_the_defect_angstrom": {"N239–N231": 3.5, "N235–N231": 3.51, "N239–N235": 3.51, "N259–N239": 3.77, "N259–N231": 3.77, "N259–N235": 3.77}, "new_bonds_angstrom": {"N259–Al307": 2.25}, "largest_move_of_a_host_atom_angstrom": {"within 5 Å": 0.65, "beyond": 0.09}, "localised_orbitals": [{"eV": 0.77, "spin": "both", "filling": 1.0, "share_on_the_near_atoms": 0.64, "largest_shares": {"N259": 0.2, "N239": 0.12, "N231": 0.11, "N235": 0.11}}, {"eV": 1.24, "spin": "both", "filling": 1.0, "share_on_the_near_atoms": 0.67, "largest_shares": {"N259": 0.29, "N239": 0.11, "N231": 0.1, "N235": 0.09}}, {"eV": 1.59, "spin": "both", "filling": 1.0, "share_on_the_near_atoms": 0.8, "largest_shares": {"N235": 0.3, "N231": 0.23, "N239": 0.16}}, {"eV": 1.67, "spin": "both", "filling": 1.0, "share_on_the_near_atoms": 0.78, "largest_shares": {"N239": 0.29, "N231": 0.23, "N235": 0.16}}], "included_correction_for_periodic_images_eV": 0.81, "near_atoms_angstrom": {"N239": [1.75, -1.02, -0.64], "N231": [-1.75, -1.02, -0.64], "N235": [0.0, 2.03, -0.64], "N259": [0.0, 0.0, 2.54], "Ga219": [0.0, 1.81, -2.48], "Ga223": [1.57, -0.91, -2.48], "Ga215": [-1.57, -0.91, -2.48], "Ga283": [0.0, 1.86, 2.54], "Ga287": [1.61, -0.93, 2.54], "Ga279": [-1.61, -0.93, 2.54], "Ga252": [3.16, -0.01, 0.0], "Ga251": [-3.16, -0.01, 0.0], "Ga256": [1.58, 2.74, -0.01], "Ga247": [-1.58, 2.74, -0.01], "Ga246": [1.59, -2.74, -0.01], "Ga254": [-1.59, -2.74, -0.01], "N195": [0.0, 0.0, -3.24], "Al307": [0.0, 0.0, 4.79]}}, "change of HSE06's formation energy in a cell of twice the area, eV": 0.1, "higher_forms_without_the_electronic_search": {"r²SCAN": [{"eV_higher": 0.04, "net_spin_moment_mu_B": 0}]}}], "agreement_of_the_functionals": {"formation_energies_of_one_sign": "8 of 8"}, "run_times": ["r²SCAN relaxation in our DFT code, 22 runs (319 to 320 atoms): 90 to 1,141 s each on 16 vCPUs (AMD EPYC, AMD EPYC 9755, Intel Xeon, Intel Xeon 6975P-C, Intel Xeon Platinum 8488C).", "search of the defect's forms with the learned potential PET-MAD, 2 runs (319 atoms): 255 to 312 s each on 16 vCPUs (Intel Xeon).", "r²SCAN single point with a search for lower states in our DFT code, 11 runs (319 to 320 atoms): 120 to 1,539 s each on 32 vCPUs (AMD EPYC, AMD EPYC 9755, Intel Xeon).", "r²SCAN rough single points on the proposed forms in our DFT code, 4 runs (319 atoms): 242 to 384 s each on 16 vCPUs (Intel Xeon).", "r²SCAN relaxation in our DFT code, 26 runs (319 atoms): 168 to 1,917 s each on 32 vCPUs (AMD EPYC, AMD EPYC 9755, Intel Xeon).", "relaxations with a learned potential, and not DFT, 16 runs (319 atoms): 7 to 22 s each on one shared H100.", "HSE06 relaxation in our DFT code (320 atoms): 226 s on 32 vCPUs (AMD EPYC).", "HSE06 single point with a search for lower states in our DFT code (320 atoms): 52 s on one H200.", "HSE06 relaxation in our DFT code, 20 runs (319 to 639 atoms): 20 to 171 s each on one H100.", "HSE06 single point with a search for lower states in our DFT code, 20 runs (319 atoms): 54 to 366 s each on one H100.", "HISS single point with a search for lower states in our DFT code, 8 runs (319 atoms): 68 to 195 s each on one H100.", "HISS single point with a search for lower states in our DFT code (320 atoms): 78 s on one H200.", "TASK single point with a search for lower states in our DFT code, 8 runs (319 atoms): 15 to 53 s each on one H100.", "TASK single point with a search for lower states in our DFT code (320 atoms): 158 s on 32 vCPUs (AMD EPYC).", "HSE06 relaxation in our DFT code (640 atoms): 900 s on 60 vCPUs (AMD EPYC)."]}